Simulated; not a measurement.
{"formula": "CaCuGe2O6", "space_group": "C2/c", "property": "effective masses", "method": {"name": "r²SCAN without spin–orbit coupling or phonons, as the bare bands' conductivity masses, averaged over each edge's carriers at 300 K", "program": "The DFT code and BoltzTraP2 26.3.1"}, "notes": ["A carrier's mass is the harmonic mean over directions.", "The distance to the next band is the least at one k-point, among the states within 0.1 eV of the edge.", "A density-of-states mass is that of one band with both spins which would hold as many carriers.", "The moments are held in their order, which a real crystal may have lost at 300 K. Another order, even of nearly the same energy, can halve or double a heavy mass.", "Coordinates of k are in the reciprocal axes of the conventional cell.", "The remaining notes are on the crystal's structure and ground state.", "A crystal with this formula and space group has been made, but this one began from another, predicted structure, and needn't have the same arrangement of atoms.", "r²SCAN can choose the wrong magnetic order, or give one to a crystal that really has none."], "caution": "Some of these results are doubtful; see the notes after them.", "structure": {"cell": {"a": 10.355, "b": 9.574, "c": 5.668, "beta": 110.47}, "sites": [["Ca", "4e", 0, 0.1044, 0.25], ["Cu", "4e", 0, 0.7563, 0.25], ["Ge", "8f", 0.1964, 0.415, 0.2018], ["O", "8f", 0.1157, 0.2574, 0.0872], ["O", "8f", 0.1242, 0.0914, 0.6728], ["O", "8f", 0.14, 0.4614, 0.454]], "relaxed_in": "r²SCAN", "starting_structure": "a calculated one from the Alexandria database"}, "values": {"electron_mass_mₑ": 6.3, "electron_masses_by_direction_mₑ": {"at 2° from [10−1]": 4.3, "along b": 7.3, "at 21° from the normal to the ab plane": 9.6}, "electron_density_of_states_mass_mₑ": 4.8, "effective_density_of_conduction_states_at_300_K_per_cm3": 2.6e+20, "conduction_bottom_at": "near k = (0.18, 0, 0.29)", "distance_to_the_next_conduction_band_of_its_spin_eV": 0.0, "distance_to_the_conduction_bottom_of_the_other_spin_eV": 1.8, "hole_mass_mₑ": 6.4, "hole_masses_by_direction_mₑ": {"at 10° from a": 3.1, "at 10° from the normal to the ab plane": 11, "along b": 16}, "hole_density_of_states_mass_mₑ": 4.1, "effective_density_of_valence_states_at_300_K_per_cm3": 2.1e+20, "valence_top_at": "zone-boundary point k = (1, 0, 0)", "distance_to_the_next_valence_band_of_its_spin_eV": 0.03, "distance_to_the_valence_top_of_the_other_spin_eV": 0.48}, "ground_state": {"method": "r²SCAN", "program": "dft", "energy_above_hull_meV_per_atom": 71, "magnetic_order": "ferromagnetic", "kind_of_order_is_decided_in_this_method": false}, "notes_on_the_results": {"notes": ["The gap of these bands, 1.11 eV, is well under HSE06's, 3.45, but HSE06 can overstate the gaps of such compounds, so either may be the nearer.", "The remaining notes are on the crystal's structure and ground state.", "Another structure of this formula, a measured one (COD 2100248) in space group P2_1/c, lies 33 meV per atom below the crystal.", "The magnetic order is undecided, since the lowest states are too close to rank with confidence.", "The gap depends on the order: in r²SCAN and on the same k-points, another state, with opposed spins and no net moment, has a gap that is 0.13 eV wider.", "Without a U, the gap in r²SCAN of a compound with moments on an open d shell can be several times too narrow."], "on_the_method": {"known_error": "We have no test on magnets or on bands as narrow as its electrons' and holes', whose masses depend strongly on the functional, and whose real carriers often hop as small polarons."}}, "run_times": {"this_property": ["r²SCAN single point with band energies, 6 runs (20 atoms, 160 k-points, spin-polarised): from 11 s (bands at 1 k-point) to 74 s (bands at 320 k-points) on 16 vCPUs, summing to 3.7 min.", "BoltzTraP2, band interpolation and Boltzmann transport (20 atoms, 5 bands, 338 irreducible k-points): 7 s on 4 vCPUs (AMD EPYC).", "Together these used 60 vCPU-minutes."]}}